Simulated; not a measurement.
{"material": "amorphous Ti₀.₆B₀.₄O₁.₈ on GaN", "family": "amorphous insulators on GaN and silicon carbide", "design": {"channel": "GaN", "host": "Ti", "guest": "B", "share": 0.4, "nitrogen": 0}, "what": "band alignment of amorphous Ti₀.₆B₀.₄O₁.₈ on GaN(0001)", "method": "The line-up is the mean of 10 stacks in r²SCAN, and the insulator's edges are the median of 6 vibrating cells in dielectric-dependent PBE0. All were quenched with the learned potential PET-MAD. The channel's edges are HSE06's, with spin–orbit coupling. The code is our DFT code, but for the channel's lattice and spin–orbit shift and the permittivity, which are VASP's. The interfaces are abrupt, with no interlayer. A stack has a gap if r²SCAN gives it over 0.3 eV at its one k-point. The others are averaged in, and the barriers are unsound if they are the majority. The optical permittivity is from r²SCAN in VASP.", "check_against_measurements": {"summary": "Barriers for holes were compared with 18 photoemission values from three groups, mostly of simple oxides on GaN. A change of insulator within one group's values was 0.63 eV off, against 1.03 eV for predicting no change, but among the metal oxides alone it was hardly better than predicting no change. Barriers for electrons failed the same check (1.6 eV off, no better than no change), and oxynitrides, the interface's own dipole and the other properties are unchecked.", "properties": {"barrier for holes": {"bar": "missed, with an error in a change of 0.63 eV, where 0.5 was allowed and predicting no change gives 1.03", "least_change_taken_as_resolved": "0.65 eV"}}, "failed": {"barrier for electrons": "an error in a change of 1.63 eV, against a bar of 0.50 and 1.60 for predicting no change"}}, "known_limit": "Against 12 measured cases on GaN and SiC, ten of this method's conduction edges were within about 0.8 eV, as often high as low. MgO's was about 3 eV too low, and that of an oxide of Al and Ti 1.5 eV too high. So a change in the barrier for electrons between insulators was no better than predicting none.", "caveats": ["By our own rule, a cell is partly crystallised if its cations' strongest Bragg peak is over half a perfect crystal's. Glassy ones have 0.15 to 0.4 of it, and some lie between.", "The hybrid's gaps of these glasses can miss those of real films by about 2 eV either way. Silica's is 9.9 eV against a measured 8.9 (Afanas'ev and Stesmans, 2000), and MgO's barriers on GaN are 2.3 eV for holes and 0.1 for electrons, against a measured 1.2 and 2.8 (Supardan and colleagues, 2019)."], "against_photoemission": "This very pair wasn't compared. In the check's TiO₂ on GaN, the insulator's conduction edge over the channel's valence edge is 0.53 eV above one group's measured value, and the barrier for holes is 0.34 eV above one group's measured value. This design may miss by another amount.", "percent_of_stacks_with_a_gap": 100.0, "channel_gap_ev": 3.154, "values": {"electron_barrier_ev": 1.28, "hole_barrier_ev": 1.204, "insulator_gap_ev": 5.638, "density_g_cm3": 2.6, "optical_permittivity": 3.534}, "standard_errors_of_sampling": {"electron_barrier_ev": 0.102, "hole_barrier_ev": 0.112, "insulator_gap_ev": 0.071, "density_g_cm3": 0.038, "optical_permittivity": 0.058}, "partly_crystallised_but_counted_with_the_rest": {"stacks": "0 of 10", "cells_of_the_glass": "0 of 6"}, "definitions": "The barrier for holes is the channel's valence edge less the insulator's, and that for electrons is the insulator's conduction edge less the channel's. By our own rule, the glass's valence edge passes over one filled level for every 20 anions, which in oxides usually puts it 0.2 to 0.7 eV under the highest, and with nitrogen can put it further. Its conduction edge passes over up to as many empty levels that are spread over fewer than ten atoms.", "run_times": ["r²SCAN and HSE06 on the channel's crystal in our DFT code (4 atoms): 11 s on 16 vCPUs (Intel Xeon).", "melt, quench and vibrations of the glass with PET-MAD, 6 runs (112 atoms): 1,179 to 2,327 s each on 4 vCPUs (AMD EPYC, Intel Xeon).", "r²SCAN relaxation of the glass in our DFT code, 6 runs (112 atoms): 218 to 705 s each on 16 vCPUs (AMD EPYC, Intel Xeon).", "levels of the glass in our DFT code, once with HSE06 and twice with dielectric-dependent PBE0, 6 runs (112 atoms): 315 to 599 s each on 16 vCPUs (AMD EPYC).", "melt and quench of the insulator on the channel with PET-MAD, 10 runs (289 atoms): 810 to 5,289 s each on 16 vCPUs (AMD EPYC, Intel Xeon).", "r²SCAN relaxation of the stack in our DFT code, 10 runs (379 atoms): 434 to 1,905 s each on 16 vCPUs (Intel Xeon)."]}